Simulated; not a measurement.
{"series": "Monolayers with V on the site of a cation beside F on the site of an anion", "what_changes": "the host", "about": "These values are gathered from the members' own records, and the series may have further members that aren't given here. A pair of members is compared in the methods that have both. The methods disagree on it if two put it in opposite orders, each by more than any stated margin, and it's otherwise too close to tell if one is within that margin. Signs are counted likewise. A percentage is null where the mean size is within the margin. Agreement between methods doesn't show that they're right.", "quantities": [{"quantity": "the neutral defect's formation energy, with every element from its own phase, in eV", "methods_and_checks": ["Plane-wave DFT, of single defects or pairs in free-standing monolayers, in cells of 72 to 252 sites at Γ, with no spin–orbit coupling. Each charge's lowest shape and spin was searched for, and charged cells are corrected to a lone defect. HSE06, r²SCAN+rVV10 and rev-vdW-DF2 are relaxed on their own lattices. The screened hybrid, whose exact exchange follows the sheet's screening, is a single point on HSE06's structure. X_Y is X on a site of Y, v a vacancy, ad an adatom and i an interstitial. The levels missed their lab check, by about 15% of the gap against 12 that were measured on substrates, and ordered those no better than chance. HSE06's type of doping was right in 24 of 26 cases. No formation energy was checked against a measurement."], "members": [{"member": "V_Mo–F_S in MoS₂", "note": "Its reservoir is a metal that HSE06 suits poorly.", "HSE06": -1.7, "r²SCAN+rVV10": -1.99, "rev-vdW-DF2": -1.71}, {"member": "V_W–F_S in WS₂", "note": "Its reservoir is a metal that HSE06 suits poorly.", "HSE06": -1.7, "r²SCAN+rVV10": -2.06, "rev-vdW-DF2": -1.75}, {"member": "V_W–F_Se in WSe₂", "note": "Its reservoir is a metal that HSE06 suits poorly.", "HSE06": -1.98, "r²SCAN+rVV10": -2.39, "rev-vdW-DF2": -2.15}, {"member": "V_Mo–F_Se in MoSe₂", "note": "Its reservoir is a metal that HSE06 suits poorly.", "HSE06": -1.78, "r²SCAN+rVV10": -2.11, "rev-vdW-DF2": -1.91}, {"member": "V_Mo–F_Te in MoTe₂", "note": "Its reservoir is a metal that HSE06 suits poorly.", "HSE06": -2.15, "r²SCAN+rVV10": -2.33, "rev-vdW-DF2": -2.11}], "agreement": {"margin": 0.1, "all methods": {"on_each_member's_sign": {"agree": 5, "disagree": 0}, "on_each_pair's_order": {"agree": 6, "disagree": 0, "too_close_to_tell": 4}}, "r²SCAN+rVV10 against HSE06": {"on_each_member's_sign": {"agree": 5, "disagree": 0}, "on_each_pair's_order": {"agree": 6, "disagree": 0, "too_close_to_tell": 4}, "mean_difference": -0.314, "mean_absolute_difference_as_percent_of_the_mean_size": 16.9, "mean_absolute_difference_in_changes_between_members_as_percent_of_their_mean_size": 44.9}, "rev-vdW-DF2 against HSE06": {"on_each_member's_sign": {"agree": 5, "disagree": 0}, "on_each_pair's_order": {"agree": 6, "disagree": 0, "too_close_to_tell": 4}, "mean_difference": -0.064, "mean_absolute_difference_as_percent_of_the_mean_size": 4.3, "mean_absolute_difference_in_changes_between_members_as_percent_of_their_mean_size": 45.8}}}, {"quantity": "the (+1/0) level, in eV above the middle of each method's own gap", "methods_and_checks": ["Plane-wave DFT, of single defects or pairs in free-standing monolayers, in cells of 72 to 252 sites at Γ, with no spin–orbit coupling. Each charge's lowest shape and spin was searched for, and charged cells are corrected to a lone defect. HSE06, r²SCAN+rVV10 and rev-vdW-DF2 are relaxed on their own lattices. The screened hybrid, whose exact exchange follows the sheet's screening, is a single point on HSE06's structure. X_Y is X on a site of Y, v a vacancy, ad an adatom and i an interstitial. The levels missed their lab check, by about 15% of the gap against 12 that were measured on substrates, and ordered those no better than chance. HSE06's type of doping was right in 24 of 26 cases. No formation energy was checked against a measurement."], "members": [{"member": "V_Mo–F_S in MoS₂", "note": "HSE06's gap is 2.22 eV.", "HSE06": -1.19, "screened hybrid": -1.19, "r²SCAN+rVV10": -1.12, "rev-vdW-DF2": -1.15}, {"member": "V_W–F_S in WS₂", "note": "HSE06's gap is 2.36 eV.", "HSE06": -1.33, "screened hybrid": -1.33, "r²SCAN+rVV10": -1.26}, {"member": "V_W–F_Se in WSe₂", "note": "HSE06's gap is 2.08 eV. The defect overlaps its images, so this value depends on the cell's size.", "HSE06": -1.25}, {"member": "V_Mo–F_Se in MoSe₂", "note": "HSE06's gap is 1.98 eV.", "HSE06": -1.06, "screened hybrid": -1.06, "r²SCAN+rVV10": -1.02}, {"member": "V_Mo–F_Te in MoTe₂", "note": "HSE06's gap is 1.57 eV.", "HSE06": -0.83, "screened hybrid": -0.79, "r²SCAN+rVV10": -0.76}], "agreement": {"margin": 0.1, "all methods": {"on_each_member's_sign": {"agree": 4, "disagree": 0}, "on_each_pair's_order": {"agree": 5, "disagree": 0, "too_close_to_tell": 1}}, "screened hybrid against HSE06": {"on_each_member's_sign": {"agree": 4, "disagree": 0}, "on_each_pair's_order": {"agree": 6, "disagree": 0}, "mean_difference": 0.01, "mean_absolute_difference_as_percent_of_the_mean_size": 0.9, "mean_absolute_difference_in_changes_between_members_as_percent_of_their_mean_size": 7.4}, "r²SCAN+rVV10 against HSE06": {"on_each_member's_sign": {"agree": 4, "disagree": 0}, "on_each_pair's_order": {"agree": 5, "disagree": 0, "too_close_to_tell": 1}, "mean_difference": 0.0625, "mean_absolute_difference_as_percent_of_the_mean_size": 5.7, "mean_absolute_difference_in_changes_between_members_as_percent_of_their_mean_size": 5.5}}}, {"quantity": "the (0/-1) level, in eV above the middle of each method's own gap", "methods_and_checks": ["Plane-wave DFT, of single defects or pairs in free-standing monolayers, in cells of 72 to 252 sites at Γ, with no spin–orbit coupling. Each charge's lowest shape and spin was searched for, and charged cells are corrected to a lone defect. HSE06, r²SCAN+rVV10 and rev-vdW-DF2 are relaxed on their own lattices. The screened hybrid, whose exact exchange follows the sheet's screening, is a single point on HSE06's structure. X_Y is X on a site of Y, v a vacancy, ad an adatom and i an interstitial. The levels missed their lab check, by about 15% of the gap against 12 that were measured on substrates, and ordered those no better than chance. HSE06's type of doping was right in 24 of 26 cases. No formation energy was checked against a measurement."], "members": [{"member": "V_Mo–F_S in MoS₂", "note": "HSE06's gap is 2.22 eV.", "HSE06": 0.68, "screened hybrid": 0.89, "r²SCAN+rVV10": 0.92, "rev-vdW-DF2": 1.06}, {"member": "V_W–F_S in WS₂", "note": "HSE06's gap is 2.36 eV.", "HSE06": 0.48, "screened hybrid": 0.67, "r²SCAN+rVV10": 0.75, "rev-vdW-DF2": 0.89}, {"member": "V_W–F_Se in WSe₂", "note": "HSE06's gap is 2.08 eV.", "HSE06": 0.29, "screened hybrid": 0.47, "r²SCAN+rVV10": 0.56, "rev-vdW-DF2": 0.74}, {"member": "V_Mo–F_Se in MoSe₂", "note": "HSE06's gap is 1.98 eV.", "HSE06": 0.47, "screened hybrid": 0.67, "r²SCAN+rVV10": 0.73, "rev-vdW-DF2": 0.89}, {"member": "V_Mo–F_Te in MoTe₂", "note": "HSE06's gap is 1.57 eV. At the charge -1, r²SCAN+rVV10 has another shape or spin than HSE06, and rev-vdW-DF2 starts from that.", "HSE06": 0.37, "screened hybrid": 0.52, "r²SCAN+rVV10": 0.54, "rev-vdW-DF2": 0.73}], "agreement": {"margin": 0.1, "all methods": {"on_each_member's_sign": {"agree": 5, "disagree": 0}, "on_each_pair's_order": {"agree": 7, "disagree": 0, "too_close_to_tell": 3}}, "screened hybrid against HSE06": {"on_each_member's_sign": {"agree": 5, "disagree": 0}, "on_each_pair's_order": {"agree": 7, "disagree": 0, "too_close_to_tell": 3}, "mean_difference": 0.186, "mean_absolute_difference_as_percent_of_the_mean_size": 40.6, "mean_absolute_difference_in_changes_between_members_as_percent_of_their_mean_size": 15.7}, "r²SCAN+rVV10 against HSE06": {"on_each_member's_sign": {"agree": 5, "disagree": 0}, "on_each_pair's_order": {"agree": 7, "disagree": 0, "too_close_to_tell": 3}, "mean_difference": 0.242, "mean_absolute_difference_as_percent_of_the_mean_size": 52.8, "mean_absolute_difference_in_changes_between_members_as_percent_of_their_mean_size": 25.8}, "rev-vdW-DF2 against HSE06": {"on_each_member's_sign": {"agree": 5, "disagree": 0}, "on_each_pair's_order": {"agree": 7, "disagree": 0, "too_close_to_tell": 3}, "mean_difference": 0.404, "mean_absolute_difference_as_percent_of_the_mean_size": 88.2, "mean_absolute_difference_in_changes_between_members_as_percent_of_their_mean_size": 24.7}}}]}